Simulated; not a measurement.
{"material": "amorphous SiO₂/largely crystalline HfO₂ with an oxide layer of 50% La and 50% Zr", "family": "dipole layers between amorphous silica and largely crystalline hafnia", "design": {"dopant": "Zr", "codopant": "La", "share": 50}, "added_cations_1e14_per_cm2": {"La": 3.63, "Zr": 3.63}, "method": "Learned potentials made this structure. NEP89 quenched the two films, and PET-MAD relaxed them, and then, with every mass set to 25 u, melted the middle of the stack at 5000 K, held it at 3200 K for 4.5 ps, cooled it to 1400 K in 9 ps and then to 100 K, and relaxed it. r²SCAN at 500 eV (PAW, Γ point, dipole correction) then relaxed it for up to 12 steps, towards 0.12 eV/Å. Atoms tagged 0 stayed where the potentials put them, and those tagged 2 moved as one body. The undoped stacks' and crystalline oxides' values were calculated beforehand in the DFT code, with the same PAW files. A threshold shift is the vacuum step of a blank, which is the same stack with a layer of HfO₂, less this stack's.", "check_against_measurements": "This method missed its check: for six elements, differences between mean shifts were 0.32 V off, where 0.25 was allowed and predicting no change gives 0.44. That supports a large change's direction, and not its size. The other quantities are unchecked. No measured shift was compared for Zr.", "limits": "There is no silicon channel, gate metal or fixed charge, and the layer was put at the interface by hand. The potentials have no explicit long-range electrostatics. PET-MAD's energies favour large dipoles more than r²SCAN's do, so it probably exaggerates differences between layers. The slab's free faces can set its gap. The melt's height is fixed by an assumed volume for each oxide, which the added thickness mostly repeats.", "note": "This is one small glass. Its step scatters from glass to glass by 0.6 to 1.2 V, depending on the layer, so only the mean of many is a prediction. A state's shares are as the DFT code divides it among the atoms, and another division would give other shares.", "zero_of_the_shifts": "The blank only adds HfO₂ to HfO₂, which should shift nothing, yet its vacuum step lies 0.26 ± 0.05 V from that of the stack with no layer, for an unknown cause. So the zero of these shifts is unsure by about that much, and those from the blank were mostly more negative than the measured ones.", "threshold_shift_of_all_cells_V": {"mean": -0.437, "standard_error": 0.067, "cells": 128, "mean_from_the_stack_with_no_layer": -0.173}, "r2SCAN": {"vacuum_step_hafnia_less_silica_eV": -0.932, "slab_gap_eV": 4.315, "highest_filled_state_shares": {"O": 0.95, "Si": 0.0, "Hf": 0.05, "La": 0.0, "Zr": 0.0}, "lowest_empty_state_shares": {"O": 0.35, "Si": 0.0, "Hf": 0.24, "La": 0.08, "Zr": 0.34}, "threshold_shift_V": -0.758, "largest_force_left_eV_per_angstrom": 0.068, "dopants": {"La": {"effective_coordination_number": 5.26, "oxygen_bond_angstrom": 2.429, "share_of_its_oxygens_on_Si": 0.37, "share_of_its_oxygens_on_Hf": 0.53}, "Zr": {"effective_coordination_number": 5.38, "oxygen_bond_angstrom": 2.096, "share_of_its_oxygens_on_Si": 0.21, "share_of_its_oxygens_on_Hf": 0.68}}, "Si_O_Si_bridges": 44, "oxygens_on_one_Si": 8, "O_O_bonds": 0}, "structure_from_the_learned_potentials": {"cell_angstrom": [10.5, 10.5, 29.0], "elements": "O O O O O O O O O Si O O Si Si O Si Si Si O O O O O O O Si O O O O O Si O O O O O O O O O O Si Si Si O Si O O O Si O O O Si Si O O Si Si Si O Si O Si Si O O Si O Si Si O Hf O O O O O O O Hf Hf O O O Hf Hf O Hf O O O Hf Hf O Hf O O O Hf O O O O O O Hf O O O O Hf O O Hf O Hf Hf O O O O Hf O Hf O O O O O Hf O Hf Hf O Hf Hf O Hf O Hf O O La La Zr O O O O Zr Zr O La O O O Zr O O O O O O La", "tags": "1001000100101011101011011101100011011110001100100000001011101111101100002221211212211121211222111111121212112122211111221221121112222212212221221111111111111111111111", "positions_angstrom": [[4.454, 2.931, 8.322], [7.977, 2.748, 6.676], [0.426, 9.484, 7.259], [10.35, 9.815, 12.287], [2.584, 2.646, 5.549], [4.185, 0.449, 6.01], [9.515, 9.741, 5.072], [1.97, 6.158, 9.757], [2.039, 4.202, 7.575], [7.746, 1.691, 7.872], [6.749, 5.722, 15.113], [6.371, 1.012, 7.415], [3.253, 1.905, 8.863], [0.568, 9.525, 5.632], [6.376, 3.731, 13.469], [5.073, 4.339, 8.973], [2.442, 7.556, 10.495], [9.56, 9.828, 8.046], [5.981, 9.979, 10.301], [1.297, 8.131, 5.135], [8.469, 5.933, 10.042], [3.866, 0.57, 9.513], [8.597, 4.931, 5.435], [8.9, 7.944, 11.544], [7.456, 1.768, 9.494], [3.479, 3.554, 11.297], [0.085, 3.268, 6.047], [7.349, 6.106, 12.486], [4.823, 4.173, 10.582], [8.351, 9.051, 7.291], [9.152, 0.88, 7.876], [5.559, 10.349, 6.668], [9.204, 5.737, 16.811], [10.0, 5.726, 12.353], [2.138, 6.81, 7.311], [2.623, 2.765, 10.133], [9.579, 9.54, 9.612], [6.123, 1.834, 11.631], [2.681, 4.727, 12.073], [9.245, 4.48, 8.019], [2.243, 1.184, 7.701], [7.773, 6.522, 7.386], [8.745, 6.292, 11.609], [3.288, 5.99, 12.915], [9.147, 3.828, 6.511], [1.614, 5.299, 5.252], [5.507, 2.393, 12.984], [8.038, 7.598, 5.049], [1.598, 0.23, 5.299], [6.657, 4.666, 8.646], [1.607, 3.85, 6.057], [4.051, 5.562, 8.569], [10.165, 6.702, 6.415], [6.602, 9.758, 5.528], [6.942, 0.788, 10.72], [1.216, 6.734, 5.976], [1.292, 9.191, 14.386], [3.024, 3.255, 15.192], [4.654, 9.664, 9.395], [2.69, 1.112, 6.132], [6.367, 5.371, 13.555], [2.993, 7.27, 11.983], [10.107, 8.918, 10.991], [3.641, 8.457, 9.829], [0.265, 10.31, 13.758], [8.066, 5.465, 8.566], [3.964, 2.649, 12.54], [7.979, 0.131, 11.731], [8.619, 6.443, 6.013], [5.19, 9.317, 7.9], [2.451, 5.576, 8.323], [8.099, 9.102, 5.679], [5.569, 3.927, 22.133], [4.1, 7.428, 23.521], [2.804, 2.181, 23.896], [6.807, 9.141, 20.38], [5.246, 9.177, 23.946], [6.861, 5.744, 20.326], [2.241, 0.954, 15.869], [8.099, 3.929, 21.943], [1.97, 3.695, 18.149], [6.686, 5.677, 22.424], [1.435, 2.18, 22.421], [0.243, 9.539, 16.8], [6.401, 7.524, 17.988], [3.834, 5.679, 19.04], [1.436, 9.179, 22.418], [0.404, 5.46, 18.372], [10.497, 2.177, 23.947], [3.226, 0.458, 19.778], [10.224, 4.0, 14.599], [2.805, 9.182, 23.893], [2.803, 5.683, 23.895], [4.099, 0.427, 23.523], [8.138, 4.235, 19.814], [4.389, 2.368, 19.743], [3.046, 3.985, 19.85], [1.569, 5.476, 20.236], [9.573, 0.639, 18.634], [3.368, 8.097, 17.459], [5.238, 9.242, 17.548], [2.85, 7.429, 21.936], [9.345, 9.069, 20.26], [5.244, 5.677, 23.946], [4.411, 0.716, 17.85], [8.054, 5.68, 23.9], [7.229, 2.148, 20.185], [4.175, 1.533, 15.812], [0.319, 3.93, 22.134], [7.608, 1.583, 16.521], [0.32, 7.43, 22.133], [10.498, 9.179, 23.946], [9.35, 7.429, 23.526], [1.37, 5.679, 16.622], [9.93, 3.603, 19.004], [5.992, 2.113, 18.364], [9.331, 10.442, 14.617], [0.238, 9.223, 18.84], [4.098, 3.927, 23.524], [8.1, 0.429, 21.942], [9.231, 6.003, 19.492], [8.056, 2.181, 23.901], [8.101, 7.428, 21.942], [0.634, 2.093, 18.411], [1.772, 9.222, 20.307], [6.687, 2.179, 22.426], [1.093, 7.41, 18.635], [7.172, 3.815, 18.155], [5.014, 3.044, 16.855], [2.849, 0.429, 21.937], [5.571, 0.429, 22.134], [9.352, 0.428, 23.525], [0.321, 0.429, 22.13], [1.435, 5.681, 22.42], [2.954, 7.506, 19.516], [5.246, 2.178, 23.951], [6.687, 9.179, 22.423], [8.059, 0.172, 19.935], [5.573, 7.428, 22.133], [9.349, 3.928, 23.528], [8.055, 9.181, 23.899], [7.842, 7.51, 19.708], [2.847, 3.929, 21.939], [10.497, 5.679, 23.948], [7.619, 9.253, 13.432], [0.217, 6.279, 14.535], [7.836, 7.192, 16.407], [8.8, 8.426, 17.919], [1.742, 2.145, 20.264], [2.617, 6.146, 14.352], [4.236, 9.188, 19.525], [8.649, 10.392, 16.639], [2.203, 9.496, 16.175], [4.884, 5.887, 13.202], [3.545, 5.186, 16.442], [10.421, 2.219, 16.55], [8.783, 7.677, 14.708], [7.05, 9.235, 15.984], [1.122, 2.633, 14.96], [0.875, 1.278, 13.562], [5.464, 1.394, 14.24], [4.299, 9.837, 15.798], [1.77, 0.292, 18.392], [1.053, 8.344, 10.6], [6.802, 0.13, 18.342], [8.277, 3.625, 15.92]]}, "structure_after_r2SCAN": {"cell_angstrom": [10.5, 10.5, 29.0], "elements": "O O O O O O O O O Si O O Si Si O Si Si Si O O O O O O O Si O O O O O Si O O O O O O O O O O Si Si Si O Si O O O Si O O O Si Si O O Si Si Si O Si O Si Si O O Si O Si Si O Hf O O O O O O O Hf Hf O O O Hf Hf O Hf O O O Hf Hf O Hf O O O Hf O O O O O O Hf O O O O Hf O O Hf O Hf Hf O O O O Hf O Hf O O O O O Hf O Hf Hf O Hf Hf O Hf O Hf O O La La Zr O O O O Zr Zr O La O O O Zr O O O O O O La", "tags": "1001000100101011101011011101100011011110001100100000001011101111101100002221211212211121211222111111121212112122211111221221121112222212212221221111111111111111111111", "positions_angstrom": [[4.451, 2.934, 8.303], [7.977, 2.748, 6.676], [0.426, 9.484, 7.259], [10.275, 9.719, 12.329], [2.584, 2.646, 5.549], [4.185, 0.449, 6.01], [9.515, 9.741, 5.072], [1.964, 6.154, 9.754], [2.039, 4.202, 7.575], [7.746, 1.691, 7.872], [6.781, 5.629, 15.073], [6.371, 1.012, 7.415], [3.26, 1.908, 8.858], [0.568, 9.525, 5.632], [6.386, 3.646, 13.45], [5.074, 4.336, 8.964], [2.454, 7.548, 10.492], [9.56, 9.828, 8.046], [5.99, 9.956, 10.281], [1.297, 8.131, 5.135], [8.503, 5.896, 10.031], [3.887, 0.58, 9.502], [8.597, 4.931, 5.435], [8.862, 7.902, 11.482], [7.459, 1.768, 9.484], [3.489, 3.543, 11.285], [0.085, 3.268, 6.047], [7.422, 5.967, 12.462], [4.831, 4.158, 10.57], [8.351, 9.051, 7.291], [9.152, 0.88, 7.876], [5.559, 10.349, 6.668], [9.266, 5.609, 16.698], [10.096, 5.753, 12.297], [2.138, 6.81, 7.311], [2.623, 2.762, 10.124], [9.609, 9.525, 9.608], [6.107, 1.808, 11.578], [2.711, 4.723, 12.069], [9.245, 4.48, 8.019], [2.243, 1.184, 7.701], [7.773, 6.522, 7.386], [8.792, 6.25, 11.591], [3.35, 5.984, 12.892], [9.147, 3.828, 6.511], [1.614, 5.299, 5.252], [5.504, 2.329, 12.944], [8.038, 7.598, 5.049], [1.598, 0.23, 5.299], [6.657, 4.666, 8.646], [1.607, 3.85, 6.057], [4.051, 5.562, 8.569], [10.165, 6.702, 6.415], [6.602, 9.758, 5.528], [6.944, 0.768, 10.692], [1.216, 6.734, 5.976], [1.33, 9.107, 14.348], [3.11, 3.138, 15.125], [4.652, 9.663, 9.391], [2.69, 1.112, 6.132], [6.407, 5.282, 13.519], [3.079, 7.262, 11.95], [10.095, 8.873, 10.987], [3.615, 8.473, 9.799], [0.293, 10.227, 13.761], [8.066, 5.465, 8.566], [3.964, 2.612, 12.514], [7.996, 0.126, 11.691], [8.619, 6.443, 6.013], [5.19, 9.317, 7.9], [2.451, 5.576, 8.323], [8.099, 9.102, 5.679], [5.669, 3.724, 22.044], [4.2, 7.225, 23.432], [2.904, 1.978, 23.807], [6.894, 8.937, 20.296], [5.346, 8.974, 23.857], [6.959, 5.55, 20.242], [2.292, 0.851, 15.837], [8.199, 3.726, 21.854], [2.09, 3.466, 18.056], [6.786, 5.474, 22.335], [1.535, 1.978, 22.332], [0.302, 9.409, 16.743], [6.469, 7.348, 17.887], [3.905, 5.498, 18.928], [1.536, 8.976, 22.33], [0.501, 5.27, 18.311], [10.597, 1.974, 23.858], [3.346, 0.297, 19.69], [10.287, 3.89, 14.523], [2.905, 8.979, 23.804], [2.903, 5.481, 23.806], [4.199, 0.224, 23.434], [8.249, 4.049, 19.733], [4.485, 2.182, 19.664], [3.146, 3.776, 19.755], [1.66, 5.268, 20.144], [9.676, 0.47, 18.592], [3.458, 7.92, 17.355], [5.334, 9.087, 17.432], [2.949, 7.226, 21.847], [9.434, 8.871, 20.184], [5.344, 5.474, 23.857], [4.544, 0.568, 17.756], [8.154, 5.477, 23.811], [7.331, 1.956, 20.08], [4.228, 1.426, 15.757], [0.419, 3.727, 22.045], [7.633, 1.475, 16.544], [0.42, 7.227, 22.044], [10.598, 8.976, 23.857], [9.45, 7.226, 23.437], [1.444, 5.441, 16.555], [10.039, 3.416, 18.926], [6.155, 1.941, 18.234], [9.374, 10.383, 14.629], [0.327, 9.032, 18.775], [4.198, 3.724, 23.435], [8.2, 0.226, 21.853], [9.318, 5.823, 19.388], [8.156, 1.978, 23.812], [8.201, 7.225, 21.853], [0.738, 1.902, 18.309], [1.866, 9.025, 20.219], [6.787, 1.976, 22.337], [1.187, 7.226, 18.533], [7.28, 3.68, 18.079], [5.096, 2.925, 16.795], [2.949, 0.227, 21.848], [5.671, 0.226, 22.045], [9.452, 0.225, 23.436], [0.421, 0.226, 22.041], [1.534, 5.478, 22.331], [3.054, 7.343, 19.401], [5.346, 1.975, 23.862], [6.787, 8.976, 22.334], [8.148, -0.031, 19.86], [5.673, 7.225, 22.044], [9.449, 3.726, 23.439], [8.155, 8.979, 23.81], [7.914, 7.313, 19.616], [2.947, 3.726, 21.851], [10.596, 5.476, 23.86], [7.662, 9.229, 13.392], [0.289, 6.183, 14.505], [7.911, 7.072, 16.321], [8.875, 8.274, 17.842], [1.833, 1.948, 20.177], [2.709, 6.162, 14.339], [4.331, 9.026, 19.418], [8.71, 10.263, 16.633], [2.276, 9.377, 16.126], [4.948, 5.836, 13.143], [3.671, 5.065, 16.399], [10.451, 2.067, 16.472], [8.841, 7.587, 14.626], [7.098, 9.113, 15.929], [1.192, 2.541, 14.915], [0.922, 1.181, 13.528], [5.494, 1.293, 14.168], [4.339, 9.718, 15.712], [1.894, 0.097, 18.3], [1.059, 8.32, 10.648], [6.92, -0.089, 18.26], [8.35, 3.511, 15.84]]}, "run_times": ["melt and quench of 2 cells with the learned potential PET-MAD, 64 runs (166 atoms): 2,901 to 5,282 s each on 4 vCPUs (AMD EPYC, Intel Xeon).", "r²SCAN relaxation, 128 runs (166 atoms): 140 to 1,942 s each on 16 vCPUs (AMD EPYC, Intel Xeon).", "HSE06 single point, 4 runs (166 atoms): 425 to 568 s each on 16 vCPUs (AMD EPYC)."]}